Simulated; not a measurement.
{"formula": "Ru2HfSi", "space_group": "Fm-3m", "property": "Seebeck coefficient against doping and temperature", "of": {"carriers": "holes"}, "method": {"name": "Boltzmann equation at a constant relaxation time, on HSE06's bands with spin–orbit coupling, as our own script fitted them to its levels and r²SCAN's", "program": "The DFT code and BoltzTraP2 26.3.1", "known_error": "In our tests on 16 doped crystals with gaps under 1 eV in r²SCAN, it missed 66 measured coefficients by 20 μV/K in the median, and nine in ten by under 70."}, "notes": ["BoltzTraP2 interpolated the bands from 206 k-points that symmetry leaves distinct, and misses further points near the edges by about 1 meV.", "In an intermetallic compound of a transition metal, HSE06 can make the gap far too wide.", "Each mass is that of one parabolic band with as many holes and the same conductivity or Seebeck coefficient. Those are of the holes alone, and count the undoped crystal's own among them.", "While one sign of carrier conducts, the coefficient depends on how the relaxation time changes with energy, and not on its length. The second set of values has scattering in proportion to the density of states, which in doped crystals missed measurements by more, nearly always falling short, and sometimes had the wrong sign.", "Doping only moves the Fermi level in the static crystal's bands, which is crude at 10²¹ per cm³. Phonon drag and polarons are left out, and whether the crystal can be so doped or so heated isn't calculated.", "The remaining notes are on the crystal's structure and ground state.", "In an intermetallic compound, boride, carbide or silicide of a transition metal, the gap in r²SCAN can be too wide as well as too narrow."], "caution": "Some of these results are doubtful; see the notes after them.", "values": {"net_doping_per_cm3": [1e+18, 1e+19, 1e+20, 1e+21], "seebeck_coefficient_microvolt_per_K": {"300 K": [338, 162, 57, null], "600 K": [446, 257, 106, null], "900 K": [356, 314, 147, null]}, "seebeck_coefficient_with_scattering_by_density_of_states_microvolt_per_K": {"300 K": [276, 106, 29, null], "600 K": [374, 188, 58, null], "900 K": [389, 243, 87, null]}, "conductivity_over_relaxation_time_1e18_per_ohm_m_s": {"300 K": [0.15, 1.4, 13, null], "600 K": [0.14, 1.3, 12, null], "900 K": [0.23, 1.3, 12, null]}, "undoped_seebeck_coefficient_microvolt_per_K": {"600 K": 379, "900 K": 263}, "undoped_seebeck_coefficient_with_scattering_by_density_of_states_microvolt_per_K": {"600 K": 636, "900 K": 423}, "undoped_conductivity_over_relaxation_time_1e18_per_ohm_m_s": {"600 K": 0.0073, "900 K": 0.17}, "undoped_carriers_of_each_sign_per_cm3": {"600 K": 4.3e+16, "900 K": 1.1e+18}, "fermi_level_below_the_valence_band_top_eV": {"300 K": [-0.03, 0.04, 0.21, null], "600 K": [-0.13, 0.0, 0.2, null], "900 K": [-0.21, -0.07, 0.17, null]}, "conductivity_mass_in_electron_masses": {"300 K": [0.19, 0.2, 0.22, null], "600 K": [0.21, 0.21, 0.23, null], "900 K": [0.22, 0.22, 0.24, null]}, "seebeck_mass_in_electron_masses": {"300 K": [0.3, 0.32, 0.42, null], "600 K": [0.35, 0.36, 0.42, null], "900 K": [0.39, 0.39, 0.43, null]}, "highest_power_factor_over_relaxation_time_1e10_W_per_m_K2_s": {"300 K": 4.4, "600 K": 14, "900 K": 26}, "doping_at_that_power_factor_per_cm3": {"300 K": 6e+19, "600 K": 8e+19, "900 K": 1e+20}, "seebeck_coefficient_at_that_power_factor_microvolt_per_K": {"300 K": 78, "600 K": 116, "900 K": 128}, "with_a_coefficient_of_at_least_100_microvolt_per_K": {"highest_power_factor_over_relaxation_time_1e10_W_per_m_K2_s": {"300 K": 4.2}, "doping_at_that_power_factor_per_cm3": {"300 K": 3e+19}, "seebeck_coefficient_at_that_power_factor_microvolt_per_K": {"300 K": 100}}, "gap_of_these_bands_eV": 0.8}, "structure": {"cell": {"a": 6.146}, "sites": [["Ru", "8c", 0.25, 0.25, 0.25], ["Hf", "4a", 0, 0, 0], ["Si", "4b", 0.5, 0.5, 0.5]], "relaxed_in": "r²SCAN", "starting_structure": "a calculated one from the Open Quantum Materials Database"}, "ground_state": {"method": "r²SCAN", "program": "dft", "energy_above_hull_meV_per_atom": 0, "magnetic_order": "none"}, "notes_on_the_results": {"notes": ["The bands are r²SCAN's, corrected by a fit to HSE06's own levels at 50 k-points. Near the edges the fit misses a point that is left out of it by about 5 meV, on average.", "The bands have a gap of 0.80 eV, against a gap of 0.29 eV in r²SCAN with spin–orbit coupling.", "Within 0.3 eV of their top, the valence bands have maxima at Γ (one valley, shared by 2 bands) and at Γ (one valley, 0.11 eV lower).", "The undoped crystal's own electrons and holes change the coefficient by 10 μV/K or more up to 10¹⁸ per cm³ at 900 K, and the second set's often at heavier doping and lower temperature too. Those values hang on the gap, and on giving electrons and holes the same relaxation time.", "The undoped values hang on the gap, and the coefficient above all on the assumption that electrons and holes have the same relaxation time. At 600 K they hold only for a perfect crystal, since a real one's defects can outnumber so few carriers. At 300 K the gap is too wide for the sums to give them.", "A null Seebeck coefficient at one doping is where the Fermi level would lie over 0.5 eV beyond the gap, which wasn't calculated.", "The highest power factor is sought among the dopings of 10¹⁷ to 10²¹ per cm³ that give the coefficient the carriers' own sign, and leave the Fermi level within 0.5 eV of the gap. At 300 K its coefficient is under 100 μV/K in size, so the carriers' own conduction of heat would leave a poor thermoelectric."]}, "run_times": {"this_property": ["r²SCAN+SOC single point with band energies, 7 runs (4 atoms, 7×7×7 k-mesh): from 6 s (bands at 4 k-points) to 16 s (bands at 93 k-points) on 4 vCPUs (AMD EPYC), summing to 65 s.", "Gaussian-process model of a hybrid's correction to the bands, 3 runs: 1 to 2 s each on 4 vCPUs (AMD EPYC), summing to 4 s.", "HSE06+SOC single point with band energies, 2 runs (4 atoms, 5×5×5 k-mesh, light settings): 21 s (bands at 18 k-points) and 26 s (bands at 22 k-points) on 16 vCPUs (AMD EPYC).", "BoltzTraP2, band interpolation and Boltzmann transport (4 atoms, 6 bands, 206 irreducible k-points): 22 s on 4 vCPUs (Intel Xeon).", "BoltzTraP2, band interpolation and search for valleys (4 atoms, 6 bands, 206 irreducible k-points): 26 s on 4 vCPUs (Intel Xeon).", "Together these used 20 vCPU-minutes."]}}